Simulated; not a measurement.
{"formula": "Cu2GaAlSe4", "space_group": "I-4", "property": "Seebeck coefficient against doping and temperature", "of": {"carriers": "holes"}, "method": {"name": "Boltzmann equation at a constant relaxation time, on HSE06's bands with spin–orbit coupling, as our own script fitted them to its levels and r²SCAN's", "program": "The DFT code and BoltzTraP2 26.3.1", "known_error": "In our tests on 16 doped crystals with gaps under 1 eV in r²SCAN, it missed 66 measured coefficients by 20 μV/K in the median, and nine in ten by under 70."}, "notes": ["BoltzTraP2 interpolated the bands from 239 k-points that symmetry leaves distinct, and misses further points near the edges by about 2 meV.", "Each mass is that of one parabolic band with as many holes and the same conductivity or Seebeck coefficient.", "The values without an axis are for grains of all orientations side by side.", "While one sign of carrier conducts, the coefficient depends on how the relaxation time changes with energy, and not on its length. The second set of values has scattering in proportion to the density of states, which in doped crystals missed measurements by more, nearly always falling short, and sometimes had the wrong sign.", "Doping only moves the Fermi level in the static crystal's bands, which is crude at 10²¹ per cm³. Phonon drag and polarons are left out, and whether the crystal can be so doped or so heated isn't calculated.", "The remaining notes are on the crystal's structure and ground state.", "r²SCAN puts Cu's and Ag's filled d levels too high, so such a compound's gap is typically 0.6 to 1.1 eV too narrow, and can close."], "caution": "Some of these results are doubtful; see the notes after them.", "structure": {"cell": {"a": 5.603, "c": 11.068}, "sites": [["Cu", "2a", 0, 0, 0], ["Cu", "2c", 0, 0.5, 0.25], ["Ga", "2b", 0, 0, 0.5], ["Al", "2d", 0, 0.5, 0.75], ["Se", "8g", 0.2483, 0.2494, 0.8741]], "relaxed_in": "r²SCAN", "starting_structure": "a calculated one from the Materials Project"}, "values": {"net_doping_per_cm3": [1e+18, 1e+19, 1e+20, 1e+21], "seebeck_coefficient_microvolt_per_K": {"300 K": [471, 285, 146, 61], "600 K": [624, 428, 247, 115], "900 K": [707, 509, 318, 156]}, "seebeck_coefficient_with_scattering_by_density_of_states_microvolt_per_K": {"300 K": [352, 170, 63, 20], "600 K": [495, 301, 136, 43], "900 K": [581, 384, 201, 70]}, "seebeck_coefficient_by_axis_microvolt_per_K": {"a": {"300 K": [490, 301, 149, 61], "600 K": [630, 433, 249, 115], "900 K": [709, 511, 319, 156]}, "c": {"300 K": [445, 262, 140, 60], "600 K": [615, 420, 244, 114], "900 K": [704, 506, 317, 157]}}, "conductivity_over_relaxation_time_1e18_per_ohm_m_s": {"300 K": [0.04, 0.39, 3.5, 29], "600 K": [0.034, 0.34, 3.2, 28], "900 K": [0.03, 0.3, 3.0, 27]}, "conductivity_over_relaxation_time_by_axis_1e18_per_ohm_m_s": {"a": {"300 K": [0.035, 0.34, 3.4, 28], "600 K": [0.032, 0.32, 3.1, 28], "900 K": [0.029, 0.29, 2.9, 26]}, "c": {"300 K": [0.051, 0.47, 3.7, 31], "600 K": [0.037, 0.37, 3.5, 30], "900 K": [0.032, 0.32, 3.2, 28]}}, "undoped_seebeck_coefficient_microvolt_per_K": {"900 K": -667}, "undoped_seebeck_coefficient_with_scattering_by_density_of_states_microvolt_per_K": {"900 K": -964}, "undoped_seebeck_coefficient_by_axis_microvolt_per_K": {"a": {"900 K": -681}, "c": {"900 K": -639}}, "undoped_conductivity_over_relaxation_time_1e18_per_ohm_m_s": {"900 K": 9.7e-05}, "undoped_conductivity_over_relaxation_time_by_axis_1e18_per_ohm_m_s": {"a": {"900 K": 9.7e-05}, "c": {"900 K": 9.7e-05}}, "undoped_carriers_of_each_sign_per_cm3": {"900 K": 530000000000000.0}, "fermi_level_below_the_valence_band_top_eV": {"300 K": [-0.07, 0.0, 0.08, 0.25], "600 K": [-0.22, -0.09, 0.04, 0.24], "900 K": [-0.4, -0.22, -0.03, 0.2]}, "conductivity_mass_in_electron_masses": {"300 K": [0.7, 0.73, 0.82, 0.96], "600 K": [0.84, 0.84, 0.87, 0.99], "900 K": [0.93, 0.94, 0.95, 1.1]}, "seebeck_mass_in_electron_masses": {"300 K": [0.84, 0.9, 1.3, 2.1], "600 K": [1.4, 1.4, 1.5, 2.1], "900 K": [1.7, 1.8, 1.8, 2.2]}, "highest_power_factor_over_relaxation_time_1e10_W_per_m_K2_s": {"300 K": 11, "600 K": 37, "900 K": 65}, "doping_at_that_power_factor_per_cm3": {"300 K": 1e+21, "600 K": 1e+21, "900 K": 1e+21}, "seebeck_coefficient_at_that_power_factor_microvolt_per_K": {"300 K": 61, "600 K": 115, "900 K": 156}, "with_a_coefficient_of_at_least_100_microvolt_per_K": {"highest_power_factor_over_relaxation_time_1e10_W_per_m_K2_s": {"300 K": 8.8}, "doping_at_that_power_factor_per_cm3": {"300 K": 3e+20}, "seebeck_coefficient_at_that_power_factor_microvolt_per_K": {"300 K": 101}}, "gap_of_these_bands_eV": 1.73}, "ground_state": {"method": "r²SCAN", "program": "dft", "energy_above_hull_meV_per_atom": 1, "magnetic_order": "none"}, "notes_on_the_results": {"notes": ["The bands are r²SCAN's, corrected by a fit to HSE06's own levels at 36 k-points. Near the edges the fit misses a point that is left out of it by about 3 meV, on average.", "The bands have a gap of 1.73 eV, against a gap of 0.96 eV in r²SCAN with spin–orbit coupling.", "Within 0.3 eV of their top, the valence bands have maxima at Γ (one valley), at Γ (one valley, 0.08 eV lower) and at Γ (one valley, 0.28 eV lower).", "The undoped values hang on the gap, and the coefficient above all on the assumption that electrons and holes have the same relaxation time. At 900 K they hold only for a perfect crystal, since a real one's defects can outnumber so few carriers. At 900 K the coefficient can be tens of μV/K off, since the sums count no state over 18 kT from the Fermi level. At 300 and 600 K the gap is too wide for the sums to give them.", "The highest power factor is sought among the dopings of 10¹⁷ to 10²¹ per cm³ that give the coefficient the carriers' own sign, and leave the Fermi level within 0.5 eV of the gap. At 300, 600 and 900 K it is still rising at one of those limits. At 300 K its coefficient is under 100 μV/K in size, so the carriers' own conduction of heat would leave a poor thermoelectric."]}, "run_times": {"this_property": ["r²SCAN+SOC single point with band energies, 6 runs (8 atoms, 5×5×5 k-mesh): from 14 s (bands at 6 k-points) to 38 s (bands at 102 k-points) on 16 vCPUs (AMD EPYC), summing to 2.3 min.", "Gaussian-process model of a hybrid's correction to the bands, 3 runs: 1 to 2 s each on 4 vCPUs (AMD EPYC), summing to 4 s.", "HSE06+SOC single point with band energies, 2 runs (8 atoms, 3×3×3 k-mesh, light settings): 2.2 min (bands at 12 k-points) and 3.4 min (bands at 18 k-points) on 16 vCPUs (AMD EPYC).", "BoltzTraP2, band interpolation and Boltzmann transport (8 atoms, 12 bands, 239 irreducible k-points): 20 s on 4 vCPUs (AMD EPYC).", "BoltzTraP2, band interpolation and search for valleys (8 atoms, 12 bands, 239 irreducible k-points): 13 s on 4 vCPUs (AMD EPYC).", "Together these used 2.2 vCPU-hours."]}}